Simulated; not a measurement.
{"formula": "C11H13Cl2N3OPt", "space_group": "P-1", "property": "electric field gradients and quadrupole couplings", "method": {"name": "r²SCAN+rVV10", "program": "dft", "known_error": "In our tests on 74 crystals, 83 quadrupole couplings of various elements lay typically 10% from the measured ones, and within 25% four times in five, though small ones can be far off."}, "notes": ["The gradients are for atoms at rest. Vzz is the tensor's principal value of largest size. A coupling is the size of eQVzz/h, for the isotope's tabulated quadrupole moment Q (Stone, IAEA, INDC(NDS)-0833, 2021). A site's number counts its element's sites in the structure's order.", "Spin–orbit coupling is left out, which can move the gradients at and beside Pt. In our tests it moved some heavy elements' by next to nothing, and Bi's in Bi₂Se₃ by over half.", "Our tests had no ²H, and no ¹⁴N in a molecule. Where water or a CH₃, NH₃ or NH₄ group turns, a measured coupling is an average, and can be far smaller.", "The remaining notes are on the crystal's structure and ground state.", "In a crystal of molecules, the gap in r²SCAN+rVV10 was typically 35 to 45% narrower than by G₀W₀ in our tests.", "With spin–orbit coupling a gap in r²SCAN+rVV10 is usually too narrow, so it needn't be nearer the real one than the gap without."], "caution": "Some of these results are doubtful; see the notes after them.", "structure": {"cell": {"a": 8.929, "b": 8.668, "c": 9.643, "alpha": 102.08, "beta": 99.94, "gamma": 110.4}, "sites": [["N", "2i", 0.0478, 0.184, 0.1202], ["N", "2i", 0.051, 0.2469, 0.0057], ["N", "2i", 0.0861, 0.3606, 0.7849], ["H", "2i", -0.0159, 0.4429, 0.6231], ["H", "2i", 0.0494, 0.839, 0.8325], ["H", "2i", 0.1331, 0.0668, 0.4815], ["H", "2i", 0.2056, 0.1073, 0.2525], ["H", "2i", 0.2332, 0.5183, 0.5247], ["H", "2i", 0.2187, 0.9242, 0.4], ["H", "2i", 0.3538, 0.1286, 0.5183], ["H", "2i", 0.3693, 0.8447, 0.7585], ["H", "2i", 0.4056, 0.2044, 0.0715], ["H", "2i", 0.414, 0.8477, 0.5835], ["H", "2i", 0.4676, 0.3552, 0.8606], ["H", "2i", 0.4825, 0.4791, 0.6513], ["H", "2i", 0.4914, 0.0401, 0.7281], ["Pt", "2i", 0.1053, 0.6948, 0.1216], ["C", "2i", 0.0937, 0.4251, 0.6705], ["C", "2i", 0.1884, 0.1605, 0.1625], ["C", "2i", 0.1958, 0.2653, 0.9734], ["C", "2i", 0.2193, 0.3346, 0.8517], ["C", "2i", 0.2337, 0.0236, 0.4994], ["C", "2i", 0.235, 0.9468, 0.6246], ["C", "2i", 0.233, 0.4675, 0.6182], ["C", "2i", 0.2869, 0.2102, 0.0707], ["C", "2i", 0.3631, 0.3765, 0.8052], ["C", "2i", 0.3702, 0.4448, 0.6876], ["C", "2i", 0.3859, 0.9157, 0.6779], ["O", "2i", 0.117, 0.9107, 0.6782], ["Cl", "2i", 0.275, 0.6289, 0.2871], ["Cl", "2i", 0.3059, 0.7709, -0.001]], "relaxed_in": "r²SCAN+rVV10", "starting_structure": "a measured one from the Crystallography Open Database"}, "values": {"sites": {"N1": {"Vzz_1e21_V_per_m2": 6.52, "asymmetry": 0.8, "isotope": "14N", "quadrupole_coupling_size_MHz": 3.22, "highest_NQR_line_MHz": 3.06}, "N2": {"Vzz_1e21_V_per_m2": 6.47, "asymmetry": 0.06, "isotope": "14N", "quadrupole_coupling_size_MHz": 3.2, "highest_NQR_line_MHz": 2.44}, "N3": {"Vzz_1e21_V_per_m2": -2.81, "asymmetry": 0.46, "isotope": "14N", "quadrupole_coupling_size_MHz": 1.39, "highest_NQR_line_MHz": 1.2}, "H1": {"Vzz_1e21_V_per_m2": 2.8, "asymmetry": 0.07, "isotope": "2H", "quadrupole_coupling_size_MHz": 0.194, "highest_NQR_line_MHz": 0.149}, "H2": {"Vzz_1e21_V_per_m2": 2.86, "asymmetry": 0.15, "isotope": "2H", "quadrupole_coupling_size_MHz": 0.198, "highest_NQR_line_MHz": 0.155}, "H3": {"Vzz_1e21_V_per_m2": 2.75, "asymmetry": 0.04, "isotope": "2H", "quadrupole_coupling_size_MHz": 0.19, "highest_NQR_line_MHz": 0.144}, "H4": {"Vzz_1e21_V_per_m2": 2.96, "asymmetry": 0.08, "isotope": "2H", "quadrupole_coupling_size_MHz": 0.205, "highest_NQR_line_MHz": 0.158}, "H5": {"Vzz_1e21_V_per_m2": 2.8, "asymmetry": 0.08, "isotope": "2H", "quadrupole_coupling_size_MHz": 0.193, "highest_NQR_line_MHz": 0.149}, "H6": {"Vzz_1e21_V_per_m2": 2.62, "asymmetry": 0.03, "isotope": "2H", "quadrupole_coupling_size_MHz": 0.181, "highest_NQR_line_MHz": 0.137}, "H7": {"Vzz_1e21_V_per_m2": 2.78, "asymmetry": 0.04, "isotope": "2H", "quadrupole_coupling_size_MHz": 0.192, "highest_NQR_line_MHz": 0.146}, "H8": {"Vzz_1e21_V_per_m2": 2.79, "asymmetry": 0.03, "isotope": "2H", "quadrupole_coupling_size_MHz": 0.193, "highest_NQR_line_MHz": 0.146}, "H9": {"Vzz_1e21_V_per_m2": 2.94, "asymmetry": 0.07, "isotope": "2H", "quadrupole_coupling_size_MHz": 0.203, "highest_NQR_line_MHz": 0.156}, "H10": {"Vzz_1e21_V_per_m2": 2.76, "asymmetry": 0.04, "isotope": "2H", "quadrupole_coupling_size_MHz": 0.191, "highest_NQR_line_MHz": 0.145}, "H11": {"Vzz_1e21_V_per_m2": 2.73, "asymmetry": 0.05, "isotope": "2H", "quadrupole_coupling_size_MHz": 0.189, "highest_NQR_line_MHz": 0.144}, "H12": {"Vzz_1e21_V_per_m2": 2.85, "asymmetry": 0.03, "isotope": "2H", "quadrupole_coupling_size_MHz": 0.197, "highest_NQR_line_MHz": 0.149}, "H13": {"Vzz_1e21_V_per_m2": 2.67, "asymmetry": 0.04, "isotope": "2H", "quadrupole_coupling_size_MHz": 0.185, "highest_NQR_line_MHz": 0.14}, "Pt": {"Vzz_1e21_V_per_m2": null}, "C1": {"Vzz_1e21_V_per_m2": -3.0, "asymmetry": 0.88}, "C2": {"Vzz_1e21_V_per_m2": -2.6, "asymmetry": 0.05}, "C3": {"Vzz_1e21_V_per_m2": -1.77, "asymmetry": 0.07}, "C4": {"Vzz_1e21_V_per_m2": -2.5, "asymmetry": 0.57}, "C5": {"Vzz_1e21_V_per_m2": 0.58, "asymmetry": 1.0}, "C6": {"Vzz_1e21_V_per_m2": 5.82, "asymmetry": 0.23}, "C7": {"Vzz_1e21_V_per_m2": 2.9, "asymmetry": 0.1}, "C8": {"Vzz_1e21_V_per_m2": 1.56, "asymmetry": 0.69}, "C9": {"Vzz_1e21_V_per_m2": 2.96, "asymmetry": 0.24}, "C10": {"Vzz_1e21_V_per_m2": 3.82, "asymmetry": 0.03}, "C11": {"Vzz_1e21_V_per_m2": 0.73, "asymmetry": 0.88}, "O": {"Vzz_1e21_V_per_m2": -17.6, "asymmetry": 0.2, "isotope": "17O", "quadrupole_coupling_size_MHz": 10.9, "highest_NQR_line_MHz": 3.24}, "Cl1": {"Vzz_1e21_V_per_m2": 19.4, "asymmetry": 0.11, "Vzz_axis": "towards a neighbouring Pt", "isotope": "35Cl", "quadrupole_coupling_size_MHz": 38.2, "highest_NQR_line_MHz": 19.2}, "Cl2": {"Vzz_1e21_V_per_m2": 20.7, "asymmetry": 0.05, "Vzz_axis": "towards a neighbouring Pt", "isotope": "35Cl", "quadrupole_coupling_size_MHz": 41.0, "highest_NQR_line_MHz": 20.5}}}, "ground_state": {"method": "r²SCAN+rVV10", "program": "dft", "energy_above_hull_meV_per_atom": 233, "magnetic_order": "none"}, "notes_on_the_results": {"notes": ["In 10²¹ V/m², Vzz comes out as −4.15 (asymmetry 0.21) at Pt. That isn't given as a value, since it's what is left of large parts that cancel, on which our codes have disagreed.", "By Löwdin's projections, Cl1's p orbital along the axis of Vzz holds 1.64 electrons, and the two across it 1.95 each on average; Cl2's p orbital along the axis of Vzz holds 1.61 electrons, and the two across it 1.96 each on average. These counts move charge from anions to cations, so they compare only between sites with like neighbours, and to about 0.03 electron. In our tests such counts followed large changes of a gradient, but not always those of about 10%.", "Where the asymmetry is near 1, Vzz's sign and axis say little.", "The remaining notes are on the crystal's structure and ground state.", "Its volume ends 6% smaller than in the measured structure from which it began. The calculation leaves out thermal and zero-point expansion."]}, "run_times": {"this_property": ["r²SCAN+rVV10 single point with electric field gradients (62 atoms, 80 k-points): 58 s on 16 vCPUs (Intel Xeon).", "r²SCAN+rVV10 single point (62 atoms, 80 k-points): 65 s on 16 vCPUs (Intel Xeon).", "Together these used 33 vCPU-minutes."]}}